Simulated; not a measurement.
{"formula": "Ca2Pt3ZnGe4", "space_group": "P-4m2", "property": "orbital make-up of the electronic states", "method": {"name": "r²SCAN, with Löwdin's projections of the states", "program": "our DFT code", "known_error": "In our tests on 61 crystals, our DFT code and VASP agreed within 0.05 eV on a centre and 1 point on a share nine times in ten, but another choice of orbitals often changes a share by 10 to 60% of itself, and typically moves a centre by 0.1 eV, or by 0.3 for an early metal's d and 0.7 for a metal's p."}, "notes": ["Our DFT code projects the states on free atoms' orbitals, made orthogonal by Löwdin's method, and our own script averages over energy, so counts and shares are approximate.", "A shell's centre is the mean energy of the middle 80% of its filled states, over all its element's atoms, and its marks are the means around their 10% and 90% points. Its count includes its share of the bonds, so a formally empty shell has one too.", "In our tests against measurement (in arXiv:1505.05245 and arXiv:2007.11150), r²SCAN put the d states of Zn and Cd 1.6 to 3.2 eV too high.", "Energies are from the Fermi level, and states are counted down to −12 eV, or −17 for Zn 3d, Ge 4s and Ge 4p. A shell may have gaps between its marks, so its centre is a mean and needn't be a level. Weight in a distant band can pull a mark far out, and the centre too.", "Densities of states are of both spins, and are converged to about 5%, except beside narrow peaks and in dips. Those at the Fermi level are averaged over about 0.1 eV, so beside a steep edge they take in its tail.", "The rest of the states lies in shells that aren't named, such as most elements' outer s, or in no orbital, as between the atoms. Most metals' empty p shells aren't projected on, so their neighbours' counts and shares take in part of that weight.", "The empty d shell of Ca is projected on for the shares, and not for the counts.", "The d shell of Ca is wide enough to take in part of the neighbours' states, so its weight at the Fermi level can be too high.", "These states are calculated without spin–orbit coupling, which would split Pt 5d."], "values": {"filled_shells": {"Pt 5d": {"electrons_per_atom": 9.1, "centre_eV": -3.93, "lower_mark_eV": -5.9, "upper_mark_eV": -1.8}, "Zn 3d": {"electrons_per_atom": 10.0, "centre_eV": -7.63, "lower_mark_eV": -7.8, "upper_mark_eV": -7.3}, "Ge 4s": {"electrons_per_atom": 1.6, "centre_eV": -9.09, "lower_mark_eV": -11.3, "upper_mark_eV": -2.6}, "Ge 4p": {"electrons_per_atom": 3.2, "centre_eV": -3.61, "lower_mark_eV": -6.9, "upper_mark_eV": -0.6}}, "states_at_the_fermi_level_per_eV_per_atom": 0.39, "mean_states_per_eV_per_atom_in_ranges_from_the_fermi_level": {"−1.5 to 0 eV": 0.45, "−0.3 to 0 eV": 0.39, "0 to 0.3 eV": 0.4, "0 to 1.5 eV": 0.3}, "shares_at_the_fermi_level_percent": {"Ge 4p": 44, "Pt 5d": 23, "Ca 3d": 16, "Ge 4s": 6, "the rest": 10}, "states_at_the_fermi_level_per_eV_per_atom_of_its_element": {"Ca 3d": 0.32, "Pt 5d": 0.3, "Zn 3d": 0.017, "Ge 4s": 0.059, "Ge 4p": 0.43}}, "structure": {"cell": {"a": 4.27, "c": 10.312}, "sites": [["Ca", "2g", 0, 0.5, 0.2485], ["Pt", "1a", 0, 0, 0], ["Pt", "2g", 0, 0.5, 0.6252], ["Zn", "1b", 0.5, 0.5, 0], ["Ge", "1c", 0.5, 0.5, 0.5], ["Ge", "1d", 0, 0, 0.5], ["Ge", "2g", 0, 0.5, 0.8637]], "relaxed_in": "r²SCAN", "starting_structure": "a calculated one from the Alexandria database"}, "ground_state": {"method": "r²SCAN", "program": "our DFT code", "energy_above_hull_meV_per_atom": 26, "magnetic_order": "none"}, "notes_on_the_results": {"notes": ["Within 1.5 eV of the Fermi level the density of states, per eV and atom and averaged over about 0.1 eV, is highest (0.52) at −0.70 eV. Within 1.5 eV of the Fermi level it is lowest (0.23) at +1.05 eV."]}, "run_times": {"this_property": ["Our DFT code, r²SCAN single point with density of states, 2 runs (10 atoms, 256 k-points, 1,575-point k-mesh for the density of states): 25 to 32 s each on 16 vCPUs (AMD EPYC).", "Of these, the runs added for the analysis of the shells (methods run: r²SCAN) used 6.7 vCPU-minutes.", "Of these, the runs added for the analysis of the Fermi level (methods run: r²SCAN) used 8.5 vCPU-minutes.", "A calculation may also rest on runs that weren't added for it."]}}